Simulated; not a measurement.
{"title": "B in place of Si, by its depth in H-covered 3C-SiC(001)-2×1", "sort": "surface segregation", "process": "epitaxy on 3C-SiC from the vapour, or its doping, pretreatment or contamination", "equation": "B (deep) + Si (shallow) → B (shallow) + Si (deep)", "surface": "H-covered 3C-SiC(001)-2×1: rows of dimers, eight to a cell, on the face that ends in Si. Each dangling bond bears H.", "series": [{"series": "surface segregation, as the dopant changes (its sublattice: Si sites; crystal: 3C-SiC; face: (001)-2×1; cover: H)", "what_changes": "the dopant", "here": "B"}, {"series": "surface segregation, as its sublattice changes (dopant: B; crystal: 3C-SiC; face: (001)-2×1; cover: H)", "what_changes": "its sublattice", "here": "Si sites"}], "method": {"slab": "The slab has 14 atomic layers, and was built at the bulk's r²SCAN+rVV10 lattice constants. Its lowest two layers are held, as is the underside's ending of H. The top's reconstruction and cover were chosen, and weren't tested against others. The dopant was relaxed from the lattice's sites, and from those with four neighbours in the lattice also with one bond stretched. No other form, such as an interstitial, was searched for. For this record DFT relaxed all but the 64 held atoms of the slab's 272 (BSi₁₁₁C₁₁₂H₄₈), in a periodic cell of 12.31 by 12.31 Å at 90° (1.52 nm²) that is 30 Å high.", "dft": "Plane-wave PAW DFT in our DFT code, with a cutoff of 510 eV (around which the plane waves fade out), a 2×2 mesh of k-points shifted from Γ by 0.5 and 0.5 of a step, Gaussian smearing of 0.02 eV and a dipole correction. Each gas is one molecule in a box, at the same cutoff. Structures were converged on r²SCAN+rVV10's own forces, to 0.03 eV/Å unless a doubt says otherwise, by our optimiser, in which a learned potential only chooses the next point. Each energy is then a single point with a search for lower electronic states, magnetic ones included. The values in HSE06-D3(BJ), rev-vdW-DF2, RPBE and ωB97M-V are such single points on r²SCAN+rVV10's structures, and not those methods' own minima or saddles. RPBE has no dispersion term, so can put a state that dispersion binds, as it does a large adsorbed molecule, far too high.", "search": "Each slab was relaxed by DFT from the built lattice, with no search for rebuilt forms, so a lower form may exist."}, "known_errors": ["This sort of step missed our check against measurements. Against 6 measured segregation enthalpies on Si(001) and Ge(001), r²SCAN+rVV10 was off by 0.29 eV on average (53% of their mean size), and too low in 4. On the same structures the error was 0.30 eV (53%) in HSE06-D3(BJ), 0.26 eV (47%) in rev-vdW-DF2, 0.28 eV (51%) in RPBE. Of 9 differences over 0.3 eV between those cases, r²SCAN+rVV10 had the right sign in 8, and was off by 0.39 eV (72%) on average. The references are all one laboratory's, from growth that may not have reached equilibrium, and no compound was checked.", "On our structures, mostly of non-metals, VASP's single points repeated 133 of r²SCAN+rVV10's barriers to 0.008 eV on average (1% of their mean size), and 159 reaction energies to 0.012 eV (1%). A finer k-mesh moved such values by under 0.01 eV on average (under 1%), and by 0.17 eV at most.", "Segregation energies can depend more on the k-mesh than that average, where the dopant gives a carrier. A dopant can also give its carrier to the surface's own states, and its energy then needn't have levelled off by the deep reference's layer.", "Energies are electronic ones, extrapolated to no smearing, with no zero-point, thermal or entropy terms and no spin–orbit coupling. They hold for this slab and coverage, and the slab's size wasn't varied for this case."], "doubts": ["Some of these results are doubtful; see the notes after them."], "values": [{"quantity": "segregation energy to the top atomic layer", "definition": "The neutral slab's energy with the B atom there, less that with it in the ninth atomic layer, so it's negative where the shallower site is favoured. There is one B atom to 152 Å² of the face, so neither state is the dilute bulk's. In a covered site the B atom starts bonded to that site's H. A state whose carrier was spread out was also relaxed from the structure and moments of one in which it's trapped.", "eV": {"r²SCAN+rVV10": -1.61, "HSE06-D3(BJ)": -1.74, "rev-vdW-DF2": -1.47, "RPBE": -1.51}, "agreement": "The slab's 3 methods with dispersion agree on the sign, and span 0.27 eV, or 17% of r²SCAN+rVV10's value. RPBE, without dispersion, has the same sign as r²SCAN+rVV10."}, {"quantity": "segregation energy to the third atomic layer (between the dimer rows)", "definition": "As for the value before, at this site.", "eV": {"r²SCAN+rVV10": 0.04, "HSE06-D3(BJ)": 0.18, "rev-vdW-DF2": -0.1, "RPBE": -0.1}, "agreement": "The slab's 3 methods with dispersion disagree on the sign, and span 0.28 eV. RPBE, without dispersion, has the opposite sign to r²SCAN+rVV10."}, {"quantity": "segregation energy to the third atomic layer (under a dimer row)", "definition": "As for the value before, at this site.", "eV": {"r²SCAN+rVV10": -0.45, "HSE06-D3(BJ)": -0.47, "rev-vdW-DF2": -0.36, "RPBE": -0.36}, "agreement": "The slab's 3 methods with dispersion agree on the sign, and span 0.11 eV, or 24% of r²SCAN+rVV10's value. RPBE, without dispersion, has the same sign as r²SCAN+rVV10."}, {"quantity": "segregation energy to the top atomic layer, with that site's H gone to the gas as ½ H₂", "definition": "The energy of the slab with a bare B atom in its top layer and of half a H₂ molecule, less that of the wholly covered slab with the B atom in the ninth atomic layer.", "eV": {"r²SCAN+rVV10": -1.7, "HSE06-D3(BJ)": -1.9, "rev-vdW-DF2": -1.64, "RPBE": -1.8}, "agreement": "The slab's 3 methods with dispersion agree on the sign, and span 0.26 eV, or 15% of r²SCAN+rVV10's value. RPBE, without dispersion, has the same sign as r²SCAN+rVV10."}], "states": {"about": "All of these are r²SCAN+rVV10's, unless a key names another method. An atom's number is its place in the cell, and a bonded neighbour is any atom within about 1.3 times the sum of the covalent radii, which at a saddle can be a mere contact. Bader's charges are left out where their basins were doubtful, and on a slab with covalent bonds between like atoms, where their signs can mislead. Löwdin's are on another scale, and are too positive by the electrons that their orbitals miss, as their mean shows. Atoms' moments are Hirshfeld's. A slab's gap and edges are those of the whole thin slab at its k-points, surface states and underside included, so they aren't the material's own. Those points omit Γ, so they can overstate even the slab's gap, and serve only to compare states. Where a molecule has no bound empty level, its LUMO is a state of its box. The dipole is the whole cell's, and is positive where its positive end is on top.", "each": [{"state": "B in the top atomic layer", "formula": "BSi₁₁₁C₁₁₂H₄₈", "forms_relaxed_by_dft": 1, "bonded_neighbours_Å": {"B11": "H271 1.21, C23 1.63, C27 1.63, Si12 2.49"}, "loewdin_charges_e": {"B11": -0.12, "mean of all atoms": 0.04}, "moments_muB": {"cell": 1.0, "Si12": 0.31, "B11": 0.21}, "gap_eV": {"r²SCAN+rVV10": 1.17, "HSE06-D3(BJ)": 1.59}, "band_edges_from_the_vacuum_eV": {"r²SCAN+rVV10": {"highest_filled": -5.29, "lowest_empty": -4.11}, "HSE06-D3(BJ)": {"highest_filled": -5.53, "lowest_empty": -3.94}}, "dipole_e_Å": -0.9, "positions_Å": "B11 6.40 6.16 20.52; Si12 8.88 6.16 20.71; C23 6.19 4.72 19.76; C27 6.19 7.59 19.76; H271 6.39 6.16 21.74"}, {"state": "B in the third atomic layer (between the dimer rows)", "formula": "BSi₁₁₁C₁₁₂H₄₈", "forms_relaxed_by_dft": 3, "bonded_neighbours_Å": {"B38": "C58 1.73, C54 1.73, C22 1.78, C23 1.78"}, "loewdin_charges_e": {"B38": 0.1, "mean of all atoms": 0.04}, "moments_muB": {"cell": 1.0}, "gap_eV": {"r²SCAN+rVV10": 0.16, "HSE06-D3(BJ)": 0.4}, "band_edges_from_the_vacuum_eV": {"r²SCAN+rVV10": {"highest_filled": -5.67, "lowest_empty": -5.51}, "HSE06-D3(BJ)": {"highest_filled": -6.01, "lowest_empty": -5.61}}, "dipole_e_Å": -0.85, "positions_Å": "C22 3.18 4.62 19.67; C23 6.05 4.62 19.67; B38 4.62 4.62 18.62; C54 4.62 3.17 17.66; C58 4.62 6.06 17.66"}, {"state": "B in the third atomic layer (under a dimer row)", "formula": "BSi₁₁₁C₁₁₂H₄₈", "forms_relaxed_by_dft": 2, "bonded_neighbours_Å": {"B39": "C24 1.62, C55 1.63, C59 1.63"}, "loewdin_charges_e": {"B39": 0.21, "mean of all atoms": 0.04}, "moments_muB": {"cell": 1.0, "C23": 0.49}, "gap_eV": {"r²SCAN+rVV10": 1.14, "HSE06-D3(BJ)": 1.72}, "band_edges_from_the_vacuum_eV": {"r²SCAN+rVV10": {"highest_filled": -5.66, "lowest_empty": -4.53}, "HSE06-D3(BJ)": {"highest_filled": -5.99, "lowest_empty": -4.28}}, "dipole_e_Å": -0.91, "positions_Å": "C24 9.09 4.62 19.55; B39 8.01 4.62 18.34; C55 7.70 3.20 17.60; C59 7.70 6.04 17.60"}, {"state": "B in the ninth atomic layer", "formula": "BSi₁₁₁C₁₁₂H₄₈", "forms_relaxed_by_dft": 2, "bonded_neighbours_Å": {"B139": "C122 1.66, C155 1.66, C151 1.66"}, "loewdin_charges_e": {"B139": 0.18, "mean of all atoms": 0.04}, "moments_muB": {"cell": 1.0, "C123": 0.44}, "gap_eV": {"r²SCAN+rVV10": 0.97, "HSE06-D3(BJ)": 1.54}, "band_edges_from_the_vacuum_eV": {"r²SCAN+rVV10": {"highest_filled": -5.75, "lowest_empty": -4.77}, "HSE06-D3(BJ)": {"highest_filled": -6.1, "lowest_empty": -4.56}}, "dipole_e_Å": -0.88, "positions_Å": "C122 4.73 6.16 13.12; B139 5.89 6.16 11.93; C151 6.14 4.73 11.12; C155 6.14 7.58 11.12"}, {"state": "B in the top atomic layer, without that site's H", "formula": "BSi₁₁₁C₁₁₂H₄₇", "forms_relaxed_by_dft": 1, "bonded_neighbours_Å": {"B11": "C27 1.59, C23 1.59, Si12 2.11, Si43 2.51, Si39 2.51"}, "loewdin_charges_e": {"B11": 0.0, "mean of all atoms": 0.04}, "gap_eV": {"r²SCAN+rVV10": 2.35, "HSE06-D3(BJ)": 2.92}, "band_edges_from_the_vacuum_eV": {"r²SCAN+rVV10": {"highest_filled": -5.68, "lowest_empty": -3.32}, "HSE06-D3(BJ)": {"highest_filled": -6.02, "lowest_empty": -3.1}}, "dipole_e_Å": -0.89, "positions_Å": "B11 6.66 6.16 20.29; Si12 8.71 6.16 20.74; C23 6.18 4.74 19.76; C27 6.18 7.57 19.76; Si39 7.71 4.62 18.61; Si43 7.71 7.69 18.61"}, {"state": "H₂ in the gas", "formula": "H₂", "bonded_neighbours_Å": {"H1": "H2 0.74"}, "loewdin_charges_e": {"H1": 0.04, "mean of all atoms": 0.04}, "homo_lumo_gap_eV": {"r²SCAN+rVV10": 10.91, "HSE06-D3(BJ)": 11.48}}]}, "notes_on_the_results": {"doubts": ["The slab is bonded otherwise in the state “B in the top atomic layer” than in “B in the ninth atomic layer” (C123–Si139 formed), so the energy between them includes that rebuilding.", "The slab is bonded otherwise in the state “B in the third atomic layer (between the dimer rows)” than in “B in the ninth atomic layer” (C123–Si139 formed), so the energy between them includes that rebuilding.", "The slab is bonded otherwise in the state “B in the third atomic layer (under a dimer row)” than in “B in the ninth atomic layer” (C123–Si139 formed, and C23–B39 parted), so the energy between them includes that rebuilding."]}, "run_times": ["r²SCAN+rVV10 relaxation in our DFT code, with the learned potential PET-MAD choosing the steps, 9 runs (271 to 272 atoms): 391 to 1,735 s each on 16 vCPUs (AMD EPYC 9755).", "r²SCAN+rVV10 single point in our DFT code, with a search for lower electronic states, 9 runs (271 to 272 atoms): 471 to 1,288 s each on 16 vCPUs (AMD EPYC 9755).", "r²SCAN+rVV10 relaxation of a molecule in our DFT code, with the learned potential PET-MAD choosing the steps (2 atoms): 15 s on 8 vCPUs (AMD EPYC).", "r²SCAN+rVV10 single point of a molecule in our DFT code, with a search for lower electronic states (2 atoms): 18 s on 8 vCPUs (AMD EPYC).", "rev-vdW-DF2 single point in our DFT code, with a search for lower electronic states, 5 runs (271 to 272 atoms): 390 to 629 s each on 16 vCPUs (AMD EPYC 9755).", "RPBE single point in our DFT code, with a search for lower electronic states, 5 runs (271 to 272 atoms): 288 to 479 s each on 16 vCPUs (AMD EPYC 9755).", "HSE06-D3(BJ) single point in our DFT code, with a search for lower electronic states (272 atoms): 1,278 s on 32 vCPUs (AMD EPYC 9755).", "HSE06-D3(BJ) single point in our DFT code, with a search for lower electronic states, 4 runs (271 to 272 atoms): 30 to 33 s each on one H100.", "ωB97M-V single point in our DFT code, with a search for lower electronic states (271 atoms): 127 s on one H100.", "rev-vdW-DF2 single point of a molecule in our DFT code, with a search for lower electronic states (2 atoms): 9 s on 8 vCPUs (AMD EPYC).", "RPBE single point of a molecule in our DFT code, with a search for lower electronic states (2 atoms): 6 s on 8 vCPUs (AMD EPYC).", "HSE06-D3(BJ) single point of a molecule in our DFT code, with a search for lower electronic states (2 atoms): 9 s on 8 vCPUs (AMD EPYC).", "ωB97M-V single point of a molecule in our DFT code, with a search for lower electronic states (2 atoms): 22 s on 8 vCPUs (AMD EPYC)."]}